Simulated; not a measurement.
{"formula": "C2H7CeO8S", "space_group": "P-1", "property": "orbital make-up of the electronic states", "method": {"name": "r²SCAN+rVV10, with Löwdin's projections of the states", "program": "our DFT code", "known_error": "In our tests on 61 crystals, our DFT code and VASP agreed within 0.05 eV on a centre and 1 point on a share nine times in ten, but another choice of orbitals often changes a share by 10 to 60% of itself, and typically moves a centre by 0.1 eV, or by 0.3 for an early metal's d and 0.7 for a metal's p."}, "notes": ["Our DFT code projects the states on free atoms' orbitals, made orthogonal by Löwdin's method, and our own script averages over energy, so counts and shares are approximate.", "A shell's centre is the mean energy of the middle 80% of its filled states, over all its element's atoms, and its marks are the means around their 10% and 90% points. Its count includes its share of the bonds, so a formally empty shell has one too.", "Energies are from the valence-band top, and states are counted down to −12 eV. A shell may have gaps between its marks, so its centre is a mean and needn't be a level. Weight in a distant band can pull a mark far out, and the centre too.", "The shares of the highest filled and the lowest empty state are means over any states that are degenerate with them. Those within 0.3 eV can differ, since a flatter band nearby can outweigh that state.", "Most metals' empty p shells aren't projected on, so their neighbours' counts and shares take in part of that weight.", "The d shell of Ce is wide enough to take in part of the neighbours' states, so its weight in the filled states can be too high.", "These states are calculated without spin–orbit coupling, which would split Ce 4f.", "The remaining notes are on the crystal's structure and ground state.", "r²SCAN leaves the 4f electron of trivalent Ce at the Fermi level, which can make an insulator a metal. A partly filled 4f shell has several states in r²SCAN, and a calculation can end in one that is up to 0.1 eV per atom above the lowest.", "r²SCAN+rVV10 can choose the wrong magnetic order, or give one to a crystal that really has none."], "caution": "Some of these results are doubtful; see the notes after them.", "structure": {"cell": {"a": 6.809, "b": 6.959, "c": 8.677, "alpha": 111.6, "beta": 89.48, "gamma": 107.33}, "sites": [["Ce", "2i", 0.1216, 0.3542, 0.1343], ["H", "2i", 0.0724, 0.9805, 0.7046], ["H", "2i", 0.1117, 0.1992, 0.43], ["H", "2i", 0.1803, 0.6927, 0.5103], ["H", "2i", 0.4042, 0.6893, 0.4542], ["H", "2i", 0.437, 0.958, 0.3378], ["H", "2i", 0.4211, 0.0571, 0.8339], ["H", "2i", 0.5001, 0.1769, 0.2633], ["C", "2i", 0.2643, 0.886, 0.1116], ["C", "2i", 0.4566, 0.0021, 0.2292], ["O", "2i", -0.0004, 0.1769, 0.3475], ["O", "2i", 0.1617, 0.5207, 0.7298], ["O", "2i", 0.1762, 0.6847, 0.0767], ["O", "2i", 0.1869, 0.9833, 0.0418], ["O", "2i", 0.2059, 0.2576, 0.8375], ["O", "2i", 0.2561, 0.635, 0.4175], ["O", "2i", 0.3168, 0.2504, 0.5709], ["O", "2i", 0.4966, 0.4553, 0.1739], ["S", "2i", 0.2972, 0.3945, 0.7407]], "relaxed_in": "r²SCAN+rVV10", "starting_structure": "a measured one from the Crystallography Open Database"}, "values": {"filled_shells": {"Ce 5d": {"electrons_per_atom": 1.1, "centre_eV": -6.84, "lower_mark_eV": -10.4, "upper_mark_eV": -3.9}, "Ce 4f": {"electrons_per_atom": 1.2, "centre_eV": -0.3, "lower_mark_eV": -4.3, "upper_mark_eV": 0.0}, "H 1s": {"electrons_per_atom": 0.5, "centre_eV": -8.23, "lower_mark_eV": -10.6, "upper_mark_eV": -5.5}, "C 2p": {"electrons_per_atom": 2.4, "centre_eV": -7.29, "lower_mark_eV": -9.0, "upper_mark_eV": -4.6}, "O 2p": {"electrons_per_atom": 4.8, "centre_eV": -5.94, "lower_mark_eV": -9.9, "upper_mark_eV": -3.4}, "S 3p": {"electrons_per_atom": 1.2, "centre_eV": -8.9, "lower_mark_eV": -9.5, "upper_mark_eV": -6.8}}, "shares_within_0.3_eV_of_the_valence_band_top_percent": {"Ce 4f": 98, "O 2p": 1}, "shares_within_0.3_eV_of_the_conduction_band_bottom_percent": {"Ce 4f": 97, "O 2p": 1, "Ce 5d": 1}, "shares_of_the_highest_filled_state_percent": {"Ce 4f": 98, "O 2p": 1}, "shares_of_the_lowest_empty_state_percent": {"Ce 4f": 97, "C 2p": 1, "Ce 5d": 1, "O 2p": 1}, "other_spins_edge_below_the_valence_band_top_eV": 3.18, "other_spins_edge_above_the_conduction_band_bottom_eV": 0.78, "top_and_bottom_have_opposite_spins": false}, "ground_state": {"method": "r²SCAN+rVV10", "program": "our DFT code", "energy_above_hull_meV_per_atom": 34, "magnetic_order": "ferromagnetic", "kind_of_order_is_decided_in_this_method": false}, "notes_on_the_results": {"notes": ["What a shell has below the lowest energy that is counted, as in the 2s bands of N, O and F, is left out, so its count can be short. That limit may run through a band here, so the marks and centres of H 1s may depend on it.", "The remaining notes are on the crystal's structure and ground state.", "One compound that might be among its lowest competing phases, Ce₂(SO₄)₃·4H₂O (space group P2_1/c, with 116 atoms in its primitive cell), went uncalculated, so the energy above the hull may be too low.", "The magnetic order is undecided, since the lowest states are too close to rank with confidence.", "The magnetic order is in doubt, since the runs that ranked the orders may have filled the orbitals differently.", "Beside the open 4f shell of trivalent Ce, the gap in r²SCAN+rVV10 usually opens at the 4f levels, and one of this size was typically a third of HSE06's in our tests."]}, "run_times": {"this_property": ["Our DFT code, r²SCAN+rVV10 single point with density of states (38 atoms, 48 k-points, 567-point k-mesh for the density of states, spin-polarised): 9.5 min on 16 vCPUs (AMD EPYC)."]}}